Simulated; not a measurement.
{"formula": "SrYTe2", "space_group": "R-3m", "property": "electric field gradients and quadrupole couplings", "method": {"name": "r²SCAN+rVV10", "program": "dft", "known_error": "In our tests on 74 crystals, 83 quadrupole couplings of various elements lay typically 10% from the measured ones, and within 25% four times in five, though small ones can be far off."}, "notes": ["The gradients are for atoms at rest. Vzz is the tensor's principal value of largest size. A coupling is the size of eQVzz/h, for the isotope's tabulated quadrupole moment Q (Stone, IAEA, INDC(NDS)-0833, 2021).", "Spin–orbit coupling is left out, which can move the gradients at and beside Te. In our tests it moved some heavy elements' by next to nothing, and Bi's in Bi₂Se₃ by over half."], "caution": "Some of these results are doubtful; see the notes after them.", "structure": {"cell": {"a": 4.463, "c": 22.451}, "sites": [["Sr", "3a", 0, 0, 0], ["Y", "3b", 0, 0, 0.5], ["Te", "6c", 0, 0, 0.2441]], "relaxed_in": "r²SCAN+rVV10", "starting_structure": "a calculated one from the Alexandria database"}, "values": {"sites": {"Sr": {"Vzz_1e21_V_per_m2": -0.52, "asymmetry": 0.0, "Vzz_axis": "along c", "isotope": "87Sr", "quadrupole_coupling_size_MHz": 3.84, "highest_NQR_line_MHz": 0.64}, "Y": {"Vzz_1e21_V_per_m2": -0.33, "asymmetry": 0.0}, "Te": {"Vzz_1e21_V_per_m2": -0.19, "asymmetry": 0.0}}}, "ground_state": {"method": "r²SCAN+rVV10", "program": "dft", "energy_above_hull_meV_per_atom": 37, "magnetic_order": "none"}, "notes_on_the_results": {"notes": ["At Y and Te, a coarser mesh of k-points may change the gradient by up to a quarter, or by 0.04 × 10²¹ V/m² where it is small."]}, "run_times": {"this_property": ["r²SCAN+rVV10 single point with electric field gradients, 2 runs (4 atoms): 15 s (2,916 k-points) and 20 s (8,788 k-points) on 16 vCPUs."]}}